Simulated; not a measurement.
{"formula": "Zr3TiN4", "space_group": "R-3m", "property": "surface energy and work function", "of": {"face": "(0 1 -1 2)", "termination": "half a plane of N, with half a plane of Zr at 0.67 Å, half a plane of N at 1.35 Å and ZrTi at 2.05 Å beneath it as cut"}, "method": {"name": "r²SCAN on a slab", "program": "dft", "known_error": "In our r²SCAN tests, work functions were 0.2 eV too low on average and up to 0.7 (37 faces of 16 crystals), and five elements' mean surface energies within 21% of measurement; compounds' are untested."}, "notes": ["The surface stress is rough: in our test on one face of a metal, it went from 0.8 to 1.9 N/m with the mesh and the thickness.", "The cut isn't flat, but goes round some atoms.", "The cut breaks 23.8 Zr–N (2.27 to 2.28 Å), 23.8 Zr–Zr (3.19 to 3.26 Å), 11.9 Zr–Ti (3.11 Å), 5.9 Ti–N (2.19 Å) and 5.9 Ti–Ti (3.19 Å) bonds per nm², for the two new faces together.", "The slab is bare and stoichiometric. A learned potential (PET-OMat) chose its cut and starting positions, from which r²SCAN relaxed it. A reconstruction may have been missed, and no other thickness was tried."], "values": {"surface_energy_J_per_m2": 2.25, "work_function_eV": 3.51, "tensile_surface_stress_averaged_over_directions_N_per_m": 1.6, "outer_atoms_move_out_from_slab_middle_A": {"N": -0.21}}, "structure": {"cell": {"a": 3.188, "c": 31.149}, "sites": [["Zr", "3a", 0, 0, 0], ["Zr", "6c", 0, 0, 0.2471], ["Ti", "3b", 0, 0, 0.5], ["N", "6c", 0, 0, 0.1288], ["N", "6c", 0, 0, 0.3766]], "relaxed_in": "r²SCAN", "starting_structure": "a calculated one from the Alexandria database", "slab": {"atoms": 32, "thickness_A": 10.9, "surface_cell": {"a": 3.19, "b": 10.54, "gamma": 90.0}}}, "ground_state": {"method": "r²SCAN", "program": "dft", "energy_above_hull_meV_per_atom": 48, "magnetic_order": "none"}, "notes_on_the_results": {"notes": ["Another cut of this face gives 2.22 J/m²."]}, "run_times": {"this_property": ["The learned potential PET-OMat, first guess at the structure, which DFT may not use (8 atoms): 10 s on 4 vCPUs (Intel Xeon).", "The learned potential PET-OMat, screening and relaxations of candidate slabs, 3 runs (at most 112 atoms): from 23 s (1 face) to 2.5 min (14 faces) on 16 vCPUs (AMD EPYC), summing to 3.9 min.", "r²SCAN relaxation in a fixed cell, 4 runs (cell with vacuum): from 18 s (16 atoms, 84 k-points, 6 steps) to 45 s (32 atoms, 48 k-points, 6 steps) on 16 vCPUs (AMD EPYC), summing to 2.2 min.", "r²SCAN single point, 2 runs: 3.8 min (8 atoms, 2,465 k-points) and 3.9 min (40 atoms, 85 k-points, cell with vacuum) on 4 vCPUs.", "r²SCAN single point, 5 runs: from 18 s (16 atoms, 170 k-points, cell with vacuum) to 46 s (16 atoms, 1,190 k-points) on 16 vCPUs (AMD EPYC), summing to 2.7 min.", "Together these used 2.9 vCPU-hours.", "These runs were for 4 cuts of its faces together."]}}